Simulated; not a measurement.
{"formula": "KRu(PO4)2", "space_group": "P-1", "property": "band gap", "method": {"name": "HSE06, without phonons or spin–orbit coupling", "program": "dft", "known_error": "In our one test on a magnet of a 4d or 5d metal HSE06's gap was about 2 eV wider than the measured one, and in 44 magnetic insulators of 3d metals it missed by 0.7 eV on average."}, "notes": ["Whether the gap is direct is judged in the zone of the magnetic cell, which is twice as large as the crystal's primitive cell and folds its bands.", "The remaining notes are on the crystal's structure and ground state.", "r²SCAN can choose the wrong magnetic order, or give one to a crystal that really has none."], "caution": "The crystal's structure or ground state is in some doubt; see the notes after the results.", "structure": {"cell": {"a": 4.786, "b": 4.819, "c": 8.008, "alpha": 86.27, "beta": 86.13, "gamma": 65.24}, "sites": [["K", "1a", 0, 0, 0], ["Ru", "1b", 0, 0, 0.5], ["P", "2i", 0.37, 0.3687, 0.3013], ["O", "2i", 0.2317, 0.2383, 0.4517], ["O", "2i", 0.2603, 0.716, 0.3347], ["O", "2i", 0.2736, 0.7791, 0.6787], ["O", "2i", 0.2961, 0.3247, 0.1315]], "relaxed_in": "r²SCAN", "starting_structure": "a calculated one, made by putting other elements into a structure from the Materials Project or the Crystallography Open Database and relaxing it with the learned potential PET-OMat"}, "values": {"band_gap_eV": 2.17, "gap_type": "direct", "least_direct_gap_eV": 2.17}, "ground_state": {"method": "r²SCAN", "program": "dft", "energy_above_hull_meV_per_atom": 0, "band_gap_eV": 1.01, "magnetic_order": "antiferromagnetic"}, "notes_on_the_results": {"notes": ["The remaining notes are on the crystal's structure and ground state.", "The crystal's relaxation began in space group C2/m with 12 atoms in the primitive cell, and didn't keep that symmetry.", "The ground state leaves out spin–orbit coupling, which is strong on Ru, and can change or remove the moments, and with them the order and any gap."]}, "run_times": {"this_property": ["HSE06 single point with band energies (24 atoms, 32 k-points, bands at 1 k-point, spin-polarised): 1.8 min on 16 vCPUs (Intel Xeon)."]}}